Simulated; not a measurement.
{"formula": "KRe2O4F7", "space_group": "P2/c", "property": "infrared spectrum", "method": {"name": "r²SCAN+rVV10, from the harmonic vibrations at Γ and the Born charges, with the response to a field in r²SCAN", "program": "dft", "known_error": "In our tests of r²SCAN on 200 measured infrared and Raman lines of 41 crystals, half of the frequencies were within 1.6% and nine in ten within 7%, soft ones worst, but no intensity was compared with a measurement."}, "notes": ["By symmetry, the optical modes are 20Ag + 22Bg, seen in Raman spectra alone; and 19Au + 20Bu, seen in infrared spectra alone.", "Only a few kinds of bond are examined in naming a mode's motion, so it may also stretch others.", "The lines are at their harmonic, transverse frequencies. Stability away from Γ wasn't calculated. Intensities are areas, averaged over directions and for a mole of the formula as it's written. A relative one has the largest as 100, and is null where symmetry forbids the line. Brackets give the direction of the field that is absorbed. Only the main shares of the kinetic energy are given.", "The values leave out spin–orbit coupling.", "The remaining notes are on the crystal's structure and ground state.", "The gap of a halide in r²SCAN+rVV10 is typically 25 to 35% too narrow, by our tests."], "caution": "Some of these results are doubtful; see the notes after them.", "structure": {"cell": {"a": 5.413, "b": 4.932, "c": 14.883, "beta": 105.39}, "sites": [["K", "2e", 0, 0.1629, 0.25], ["Re", "4g", 0.3737, 0.2563, 0.6085], ["O", "4g", 0.2502, 0.3907, 0.5028], ["O", "4g", 0.3615, 0.0926, 0.9032], ["F", "2f", 0.5, 0.8989, 0.25], ["F", "4g", 0.1183, 0.3799, 0.6682], ["F", "4g", 0.1736, 0.0564, 0.0941], ["F", "4g", 0.4501, 0.4386, 0.3351]], "relaxed_in": "r²SCAN+rVV10", "starting_structure": "a measured one from the Crystallography Open Database"}, "values": {"infrared_active_lines": 39, "strongest_line_cm-1": 642, "its_intensity_km_per_mol": 435, "total_intensity_km_per_mol": 3348, "highest_polar_longitudinal_frequency_cm-1": 1070, "lines": [{"frequency_cm-1": 36, "symmetry": "Bg", "relative_intensity": null, "raman_active": true, "kinetic_energy": "Re 56%, F 32%"}, {"frequency_cm-1": 37, "symmetry": "Ag", "relative_intensity": null, "raman_active": true, "kinetic_energy": "Re 59%, F 25%"}, {"frequency_cm-1": 38, "symmetry": "Bu (⊥ b)", "relative_intensity": 0, "raman_active": false, "kinetic_energy": "Re 61%, O 20%, F 19%"}, {"frequency_cm-1": 45, "symmetry": "Bg", "relative_intensity": null, "raman_active": true, "kinetic_energy": "Re 57%, F 22%"}, {"frequency_cm-1": 47, "symmetry": "Au (∥ b)", "relative_intensity": 0, "raman_active": false, "kinetic_energy": "Re 62%, O 20%, F 18%"}, {"frequency_cm-1": 64, "symmetry": "Bg", "relative_intensity": null, "raman_active": true, "kinetic_energy": "Re 66%, F 21%"}, {"frequency_cm-1": 72, "symmetry": "Bu (⊥ b)", "relative_intensity": 0, "raman_active": false, "kinetic_energy": "F 52%, O 37%"}, {"frequency_cm-1": 72, "symmetry": "Ag", "relative_intensity": null, "raman_active": true, "kinetic_energy": "Re 66%, F 21%"}, {"frequency_cm-1": 89, "symmetry": "Au (∥ b)", "relative_intensity": 0, "raman_active": false, "kinetic_energy": "Re 49%, F 33%, O 17%"}, {"frequency_cm-1": 93, "symmetry": "Bg", "relative_intensity": null, "raman_active": true, "kinetic_energy": "F 43%, O 34%, K 19%"}, {"frequency_cm-1": 94, "symmetry": "Bu (⊥ b)", "relative_intensity": 3, "raman_active": false, "kinetic_energy": "F 58%, K 26%"}, {"frequency_cm-1": 98, "symmetry": "Bg", "relative_intensity": null, "raman_active": true, "kinetic_energy": "F 56%, K 28%"}, {"frequency_cm-1": 106, "symmetry": "Ag", "relative_intensity": null, "raman_active": true, "kinetic_energy": "Re 45%, F 27%, K 17%"}, {"frequency_cm-1": 108, "symmetry": "Au (∥ b)", "relative_intensity": 9, "raman_active": false, "kinetic_energy": "K 74%, F 15%"}, {"frequency_cm-1": 110, "symmetry": "Ag", "relative_intensity": null, "raman_active": true, "kinetic_energy": "K 59%, Re 21%"}, {"frequency_cm-1": 118, "symmetry": "Bu (⊥ b)", "relative_intensity": 11, "raman_active": false, "kinetic_energy": "K 86%"}, {"frequency_cm-1": 121, "symmetry": "Bg", "relative_intensity": null, "raman_active": true, "kinetic_energy": "K 74%"}, {"frequency_cm-1": 124, "symmetry": "Au (∥ b)", "relative_intensity": 4, "raman_active": false, "kinetic_energy": "F 62%"}, {"frequency_cm-1": 129, "symmetry": "Bg", "relative_intensity": null, "raman_active": true, "kinetic_energy": "F 39%, K 30%, O 28%"}, {"frequency_cm-1": 129, "symmetry": "Ag", "relative_intensity": null, "raman_active": true, "kinetic_energy": "F 73%"}, {"frequency_cm-1": 135, "symmetry": "Bu (⊥ b)", "relative_intensity": 3, "raman_active": false, "kinetic_energy": "K 40%, F 38%, O 17%"}, {"frequency_cm-1": 139, "symmetry": "Ag", "relative_intensity": null, "raman_active": true, "kinetic_energy": "F 53%, O 38%"}, {"frequency_cm-1": 144, "symmetry": "Au (∥ b)", "relative_intensity": 0, "raman_active": false, "kinetic_energy": "F 61%, O 36%"}, {"frequency_cm-1": 153, "symmetry": "Bg", "relative_intensity": null, "raman_active": true, "kinetic_energy": "F 45%, K 25%, O 25%"}, {"frequency_cm-1": 154, "symmetry": "Bu (⊥ b)", "relative_intensity": 3, "raman_active": false, "kinetic_energy": "F 48%, O 30%, K 18%"}, {"frequency_cm-1": 167, "symmetry": "Au (∥ b)", "relative_intensity": 0, "raman_active": false, "kinetic_energy": "O 59%, F 33%"}, {"frequency_cm-1": 176, "symmetry": "Ag", "relative_intensity": null, "raman_active": true, "kinetic_energy": "O 50%, F 42%"}, {"frequency_cm-1": 191, "symmetry": "Au (∥ b)", "relative_intensity": 0, "raman_active": false, "kinetic_energy": "F 90%"}, {"frequency_cm-1": 192, "symmetry": "Bu (⊥ b)", "relative_intensity": 11, "raman_active": false, "kinetic_energy": "F 68%, O 29%"}, {"frequency_cm-1": 194, "symmetry": "Ag", "relative_intensity": null, "raman_active": true, "kinetic_energy": "F 82%, O 17%"}, {"frequency_cm-1": 205, "symmetry": "Bg", "relative_intensity": null, "raman_active": true, "kinetic_energy": "F 74%, O 25%"}, {"frequency_cm-1": 221, "symmetry": "Bu (⊥ b)", "relative_intensity": 29, "raman_active": false, "kinetic_energy": "F 68%, O 18%"}, {"frequency_cm-1": 236, "symmetry": "Bg", "relative_intensity": null, "raman_active": true, "kinetic_energy": "F 52%, O 36%"}, {"frequency_cm-1": 240, "symmetry": "Au (∥ b)", "relative_intensity": 10, "raman_active": false, "kinetic_energy": "F 62%, O 30%"}, {"frequency_cm-1": 240, "symmetry": "Ag", "relative_intensity": null, "raman_active": true, "kinetic_energy": "F 69%, O 26%"}, {"frequency_cm-1": 243, "symmetry": "Bu (⊥ b)", "relative_intensity": 43, "raman_active": false, "kinetic_energy": "F 55%, O 26%, Re 17%"}, {"frequency_cm-1": 253, "symmetry": "Bg", "relative_intensity": null, "raman_active": true, "kinetic_energy": "F 87%"}, {"frequency_cm-1": 255, "symmetry": "Bu (⊥ b)", "relative_intensity": 10, "raman_active": false, "kinetic_energy": "F 86%"}, {"frequency_cm-1": 272, "symmetry": "Au (∥ b)", "relative_intensity": 8, "raman_active": false, "kinetic_energy": "F 76%"}, {"frequency_cm-1": 273, "symmetry": "Ag", "relative_intensity": null, "raman_active": true, "kinetic_energy": "F 75%"}, {"frequency_cm-1": 280, "symmetry": "Bg", "relative_intensity": null, "raman_active": true, "kinetic_energy": "F 61%, O 21%"}, {"frequency_cm-1": 285, "symmetry": "Ag", "relative_intensity": null, "raman_active": true, "kinetic_energy": "F 46%, O 34%, Re 20%"}, {"frequency_cm-1": 285, "symmetry": "Au (∥ b)", "relative_intensity": 24, "raman_active": false, "kinetic_energy": "F 48%, O 30%, Re 22%"}, {"frequency_cm-1": 301, "symmetry": "Au (∥ b)", "relative_intensity": 5, "raman_active": false, "kinetic_energy": "F 48%, O 41%"}, {"frequency_cm-1": 307, "symmetry": "Bu (⊥ b)", "relative_intensity": 10, "raman_active": false, "kinetic_energy": "O 47%, F 42%"}, {"frequency_cm-1": 314, "symmetry": "Ag", "relative_intensity": null, "raman_active": true, "kinetic_energy": "F 55%, O 36%"}, {"frequency_cm-1": 320, "symmetry": "Bg", "relative_intensity": null, "raman_active": true, "kinetic_energy": "F 52%, O 38%"}, {"frequency_cm-1": 329, "symmetry": "Bu (⊥ b)", "relative_intensity": 8, "raman_active": false, "kinetic_energy": "F 70%, O 22%"}, {"frequency_cm-1": 334, "symmetry": "Bg", "relative_intensity": null, "raman_active": true, "kinetic_energy": "F 62%, O 32%"}, {"frequency_cm-1": 345, "symmetry": "Au (∥ b)", "relative_intensity": 0, "raman_active": false, "kinetic_energy": "F 82%, O 17%"}, {"frequency_cm-1": 348, "symmetry": "Ag", "relative_intensity": null, "raman_active": true, "kinetic_energy": "F 74%, O 25%"}, {"frequency_cm-1": 366, "symmetry": "Au (∥ b)", "relative_intensity": 0, "raman_active": false, "kinetic_energy": "F 68%, O 31%"}, {"frequency_cm-1": 367, "symmetry": "Bu (⊥ b)", "relative_intensity": 0, "raman_active": false, "kinetic_energy": "F 68%, O 32%"}, {"frequency_cm-1": 367, "symmetry": "Ag", "relative_intensity": null, "raman_active": true, "kinetic_energy": "F 66%, O 34%"}, {"frequency_cm-1": 367, "symmetry": "Bg", "relative_intensity": null, "raman_active": true, "kinetic_energy": "F 66%, O 34%"}, {"frequency_cm-1": 385, "symmetry": "Bu (⊥ b)", "relative_intensity": 17, "raman_active": false, "kinetic_energy": "O 62%, F 35%"}, {"frequency_cm-1": 397, "symmetry": "Au (∥ b)", "relative_intensity": 0, "raman_active": false, "kinetic_energy": "O 89%"}, {"frequency_cm-1": 405, "symmetry": "Bg", "relative_intensity": null, "raman_active": true, "kinetic_energy": "O 74%, F 22%"}, {"frequency_cm-1": 409, "symmetry": "Ag", "relative_intensity": null, "raman_active": true, "kinetic_energy": "O 90%"}, {"frequency_cm-1": 437, "symmetry": "Bu (⊥ b)", "relative_intensity": 28, "raman_active": false, "kinetic_energy": "F 68%, O 31%"}, {"frequency_cm-1": 453, "symmetry": "Bg", "relative_intensity": null, "raman_active": true, "kinetic_energy": "F 80%, O 19%"}, {"frequency_cm-1": 546, "symmetry": "Bu (⊥ b)", "relative_intensity": 78, "raman_active": false, "kinetic_energy": "F 94%"}, {"frequency_cm-1": 556, "symmetry": "Au (∥ b)", "relative_intensity": 10, "raman_active": false, "kinetic_energy": "F 94%"}, {"frequency_cm-1": 557, "symmetry": "Bg", "relative_intensity": null, "raman_active": true, "kinetic_energy": "F 94%"}, {"frequency_cm-1": 557, "symmetry": "Ag", "relative_intensity": null, "raman_active": true, "kinetic_energy": "F 94%"}, {"frequency_cm-1": 637, "symmetry": "Bu (⊥ b)", "relative_intensity": 57, "raman_active": false, "kinetic_energy": "F 87%"}, {"frequency_cm-1": 642, "symmetry": "Au (∥ b)", "relative_intensity": 100, "raman_active": false, "kinetic_energy": "F 88%"}, {"frequency_cm-1": 645, "symmetry": "Bg", "relative_intensity": null, "raman_active": true, "kinetic_energy": "F 87%"}, {"frequency_cm-1": 647, "symmetry": "Ag", "relative_intensity": null, "raman_active": true, "kinetic_energy": "F 87%"}, {"frequency_cm-1": 660, "symmetry": "Bu (⊥ b)", "relative_intensity": 49, "raman_active": false, "kinetic_energy": "F 96%"}, {"frequency_cm-1": 671, "symmetry": "Bg", "relative_intensity": null, "raman_active": true, "kinetic_energy": "F 94%"}, {"frequency_cm-1": 671, "symmetry": "Ag", "relative_intensity": null, "raman_active": true, "kinetic_energy": "F 93%"}, {"frequency_cm-1": 674, "symmetry": "Au (∥ b)", "relative_intensity": 32, "raman_active": false, "kinetic_energy": "F 94%"}, {"frequency_cm-1": 997, "symmetry": "Bu (⊥ b)", "relative_intensity": 88, "raman_active": false, "kinetic_energy": "O 91%", "motion": "stretches Re–O"}, {"frequency_cm-1": 998, "symmetry": "Bg", "relative_intensity": null, "raman_active": true, "kinetic_energy": "O 91%", "motion": "stretches Re–O"}, {"frequency_cm-1": 998, "symmetry": "Ag", "relative_intensity": null, "raman_active": true, "kinetic_energy": "O 91%", "motion": "stretches Re–O"}, {"frequency_cm-1": 998, "symmetry": "Au (∥ b)", "relative_intensity": 37, "raman_active": false, "kinetic_energy": "O 91%", "motion": "stretches Re–O"}, {"frequency_cm-1": 1051, "symmetry": "Bu (⊥ b)", "relative_intensity": 74, "raman_active": false, "kinetic_energy": "O 93%", "motion": "stretches Re–O"}, {"frequency_cm-1": 1061, "symmetry": "Bg", "relative_intensity": null, "raman_active": true, "kinetic_energy": "O 93%", "motion": "stretches Re–O"}, {"frequency_cm-1": 1062, "symmetry": "Ag", "relative_intensity": null, "raman_active": true, "kinetic_energy": "O 93%", "motion": "stretches Re–O"}, {"frequency_cm-1": 1069, "symmetry": "Au (∥ b)", "relative_intensity": 5, "raman_active": false, "kinetic_energy": "O 93%", "motion": "stretches Re–O"}]}, "ground_state": {"method": "r²SCAN+rVV10", "program": "dft", "energy_above_hull_meV_per_atom": 0, "magnetic_order": "none"}, "notes_on_the_results": {"notes": ["The second strongest line, at 997 cm⁻¹, is 88% as strong as the strongest, so a small error could make them change places.", "The Born charges, as means over directions and each element's atoms, are 1.37 for K, 4.64 for Re, −0.89 for O and −1.01 for F. A line's dipole needn't follow from the mean Born charges, since their principal values run from −1.82 to −0.32 for O and from −2.69 to −0.37 for F.", "The remaining notes are on the crystal's structure and ground state.", "Its volume ends 8% smaller than in the measured structure from which it began. The calculation leaves out thermal and zero-point expansion."]}, "run_times": {"this_property": ["r²SCAN+rVV10 finite-difference Γ-point phonons with their ground state (28 atoms, 32 k-points): 2.3 min on 16 vCPUs (AMD EPYC).", "r²SCAN DFPT permittivity and Born charges with their ground state (28 atoms, 32 k-points, further k-points of its own for the field's response): 24 s on 16 vCPUs (AMD EPYC).", "Together these used 43 vCPU-minutes."]}}